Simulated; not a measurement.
{"formula": "La2Mg16Rh", "space_group": "R3m", "property": "relaxed structure and formation energy", "method": {"name": "r²SCAN", "program": "dft", "known_error": "On alloys and other crystals with few anions or none in our tests, it missed measured formation enthalpies by 0.05 eV per atom and volumes by 1.5% on average. Its competing phases and elements may have used any of our builds. Put on one zero, their energies agreed within 0.13 meV per atom in nine of ten, but about one magnetic run in fifty ended in another state."}, "notes": ["A learned potential took the relaxation's first steps, and DFT finished it. No distortion of lower symmetry was looked for, except any that an order of spins or orbitals brings, so the crystal may be unstable against one.", "The hull is built from a list of measured and predicted phases of these elements, in the same method. Most of those were relaxed by a learned potential and then loosely by DFT, which in a few left the potential's cell as it was.", "In our tests the cohesive energies of 22 transition metals missed by 0.4 eV per atom on average, and a compound carries its elements' errors in proportion.", "The states at the Fermi level are averaged over about 0.1 eV.", "A label such as La1 counts that element's sites, in the structure's order.", "The formation energy is relative to double hcp La, hcp Mg and fcc Rh.", "Our list of phases has no other structure of this formula, so none was compared."], "structure": {"cell": {"a": 10.249, "c": 14.94}, "sites": [["La", "3a", 0, 0, 0], ["La", "3a", 0, 0, 0.3501], ["Mg", "3a", 0, 0, 0.6117], ["Mg", "9b", 0.1645, 0.8355, 0.1697], ["Mg", "9b", 0.1638, 0.8362, 0.863], ["Mg", "9b", 0.1742, 0.8258, 0.5166], ["Mg", "18c", 0.0392, 0.3725, 0.3519], ["Rh", "3a", 0, 0, 0.8008]], "relaxed_in": "r²SCAN", "before_relaxation": {"source": "a calculated one from the Alexandria database", "space_group": "R3m", "cell": {"a": 10.267, "c": 15.003}, "sites": [["La", "3a", 0, 0, 0], ["La", "3a", 0, 0, 0.3545], ["Mg", "3a", 0, 0, 0.6154], ["Mg", "9b", 0.1642, 0.8358, 0.173], ["Mg", "9b", 0.1643, 0.8357, 0.8658], ["Mg", "9b", 0.1732, 0.8268, 0.5195], ["Mg", "18c", 0.0366, 0.3696, 0.3547], ["Rh", "3a", 0, 0, 0.8072]]}}, "values": {"formation_energy_eV_per_atom": -0.099, "energy_above_hull_meV_per_atom": 63, "cohesive_energy_eV_per_atom": 2.24, "band_gap_eV": 0.0, "states_at_fermi_level_per_eV_per_atom": 0.55, "unenhanced_sommerfeld_coefficient_mJ_per_K2_per_mol_of_atoms": 1.29, "density_g_per_cm3": 2.82, "volume_Å3_per_atom": 23.84, "magnetic_order": "none", "dimensions_of_bonding": 3, "is_polar": true, "nearest_neighbours_Å": {"Mg–Rh": 2.82, "Mg–Mg": 2.87, "La–Rh": 2.98, "La–Mg": 3.56}, "neighbours": {"La1": "1 Rh at 2.98 Å and 15 Mg at 3.56 to 3.87 Å", "La2": "19 Mg at 3.63 to 3.97 Å", "Mg1": "1 Rh at 2.82 Å, 12 Mg (6 at 3.21, 3 at 3.40 and 3 at 3.41 Å) and 1 La at 3.91 Å", "Mg2": "9 Mg at 2.99 to 3.41 Å and 3 La (1 at 3.77, 1 at 3.87 and 1 at 3.97 Å) [distorted icosahedron]", "Mg3": "8 Mg at 2.87 to 3.14 Å, 1 Rh at 3.05 Å and 2 La at 3.56 and 3.79 Å", "Mg4": "9 Mg at 2.87 to 3.40 Å, 1 Rh at 2.92 Å and 2 La at 3.61 and 3.97 Å", "Mg5": "9 Mg at 2.89 to 3.21 Å, 1 Rh at 3.47 Å and 2 La at 3.63 and 3.64 Å [distorted icosahedron]", "Rh": "13 Mg (7 at 2.82 to 3.05 and 6 at 3.47 Å) and 1 La at 2.98 Å"}, "lowest_mixture_of_other_formulas": [{"formula": "La2Mg17", "space_group": "P6_3/mmc", "share_of_atoms": 0.662, "formation_energy_eV_per_atom": -0.093, "structure_is_from": "the Materials Project"}, {"formula": "LaMg4Rh", "space_group": "Pmma", "share_of_atoms": 0.213, "formation_energy_eV_per_atom": -0.338, "structure_is_from": "Alexandria"}, {"formula": "Mg44Rh7", "space_group": "F-43m", "share_of_atoms": 0.124, "formation_energy_eV_per_atom": -0.228, "structure_is_from": "the Materials Project"}], "energy_above_that_mixture_meV_per_atom": 63}, "notes_on_the_results": {"notes": ["No moments survive from a start with parallel spins."]}, "run_times": {"relaxation_and_ground_state": ["The learned potential PET-MAD, first guess at the structure, which DFT may not use (19 atoms): 17 s on 4 vCPUs (AMD EPYC).", "r²SCAN single point, 2 runs (19 atoms): 18 s (80 k-points, light settings) and 21 s (3×3×3 k-mesh, spin-polarised) on 4 vCPUs (Intel Xeon).", "r²SCAN single point, 2 runs (19 atoms): 11 s (80 k-points, spin-polarised, light settings) and 14 s (200 k-points) on 16 vCPUs (AMD EPYC).", "r²SCAN relaxation (19 atoms, 108 k-points, 7 steps): 22 s on 16 vCPUs (AMD EPYC).", "r²SCAN single point with band energies (19 atoms, 108 k-points, bands at 69 k-points): 18 s on 16 vCPUs (AMD EPYC).", "Together these used 21 vCPU-minutes."]}}